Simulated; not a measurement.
{"formula": "InCSO3F3", "space_group": "P-1", "property": "band gap", "method": {"name": "HSE06, without phonons or spin–orbit coupling, but for the values that name the coupling", "program": "dft", "known_error": "In our tests on crystals other than halides to which it gave 4 to 6 eV, HSE06 missed 14 measured band gaps by 0.4 eV on average, nearly always too narrow, and 28 edges of absorption by as much, either way."}, "notes": ["Coordinates of k are in the reciprocal axes of the conventional cell."], "values": {"band_gap_eV": 4.87, "gap_type": "indirect", "valence_top_at": "Γ", "conduction_bottom_at": "zone-boundary point k = (0.5, 0, 0)", "least_direct_gap_eV": 5.04, "least_direct_gap_at": "zone-boundary point k = (0.5, 0, 0)", "band_gap_with_spin_orbit_eV": 4.85}, "structure": {"cell": {"a": 4.745, "b": 7.294, "c": 16.564, "alpha": 91.33, "beta": 94.59, "gamma": 102.04}, "sites": [["In", "2i", 0.0503, 0.2333, 0.4224], ["In", "2i", 0.094, 0.739, 0.0826], ["C", "2i", 0.3598, 0.7904, 0.8294], ["C", "2i", 0.4865, 0.3062, 0.6791], ["S", "2i", 0.4679, 0.8362, 0.4107], ["S", "2i", 0.4855, 0.6558, 0.9128], ["O", "2i", 0.2206, 0.5891, 0.954], ["O", "2i", 0.2343, 0.0983, 0.5518], ["O", "2i", 0.2886, 0.7063, 0.4601], ["O", "2i", 0.2978, 0.2085, 0.0381], ["O", "2i", 0.3462, -0.0135, 0.3765], ["O", "2i", 0.4187, 0.4948, 0.1281], ["F", "2i", 0.1443, 0.6808, 0.7833], ["F", "2i", 0.2553, 0.6261, 0.2818], ["F", "2i", 0.264, 0.9354, 0.8595], ["F", "2i", 0.3181, 0.2005, 0.7284], ["F", "2i", 0.4246, 0.1456, 0.216], ["F", "2i", 0.3653, 0.4488, 0.6569]], "relaxed_in": "r²SCAN+rVV10", "starting_structure": "a calculated one from the Materials Cloud three-dimensional crystals database, as copied in the data set Massive Atomic Diversity"}, "ground_state": {"method": "r²SCAN+rVV10", "program": "dft", "energy_above_hull_meV_per_atom": 441, "band_gap_eV": 4.2, "magnetic_order": "none"}, "notes_on_the_results": {"notes": ["The gap with spin–orbit coupling is HSE06's, less the 0.02 eV that the coupling takes from the gap in r²SCAN on this structure."]}, "run_times": {"this_property": ["HSE06 single point with band energies (36 atoms, 12 k-points, bands at 8 k-points): 42 s on 16 vCPUs (AMD EPYC).", "r²SCAN single point, 2 runs (36 atoms): 9 s (20 k-points) and 22 s (70 k-points) on 16 vCPUs (AMD EPYC).", "r²SCAN single point with band energies, 3 runs (36 atoms, 20 k-points): from 12 s (bands at 15 k-points) to 30 s (bands at 85 k-points) on 16 vCPUs (AMD EPYC), summing to 62 s.", "r²SCAN+SOC single point with band energies (36 atoms, 20 k-points, with a search for the band edges over many further k-points): 30 s on 16 vCPUs (AMD EPYC).", "Together these used 44 vCPU-minutes.", "Of these, the runs added for a study of the band edges with spin–orbit coupling (methods run: r²SCAN, r²SCAN+SOC) used 33 vCPU-minutes.", "A calculation may also rest on runs that weren't added for it."]}}